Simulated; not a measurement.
{"formula": "Ba2CaMg3F12", "space_group": "R-3m", "property": "effective masses", "method": {"name": "r²SCAN without spin–orbit coupling or phonons, as the bare bands' conductivity masses, averaged over each edge's carriers at 300 K", "program": "The DFT code and BoltzTraP2 26.3.1", "known_error": "We have no test on bands as narrow as its holes', whose masses depend strongly on the functional, and whose real carriers often hop as small polarons, while in our tests the electrons' masses of 12 semiconductors were 8% off HSE06's."}, "notes": ["A carrier's mass is the harmonic mean over directions.", "The distance to the next band is the least at one k-point, among the states within 0.1 eV of the edge.", "Coordinates of k are in the reciprocal axes of the conventional cell.", "The remaining notes are on the crystal's structure and ground state.", "The gap of a halide in r²SCAN is typically 25 to 35% too narrow, by our tests."], "values": {"electron_mass_mₑ": 0.53, "electron_masses_by_direction_mₑ": {"in the ab plane": 0.52, "along c": 0.53}, "electron_density_of_states_mass_mₑ": 0.52, "effective_density_of_conduction_states_at_300_K_per_cm3": 9.4e+18, "conduction_bottom_at": "Γ", "distance_to_the_next_conduction_band_eV": 0.27, "hole_mass_mₑ": 9.1, "hole_masses_by_direction_mₑ": {"in the ab plane": 9.9, "along c": 7.7}, "hole_density_of_states_mass_mₑ": 17, "effective_density_of_valence_states_at_300_K_per_cm3": 1.7e+21, "valence_top_at": "zone-boundary point k = (0.5, 0, 0.5)", "distance_to_the_next_valence_band_eV": 0.0}, "structure": {"cell": {"a": 7.183, "c": 16.701}, "sites": [["Ba", "6c", 0, 0, 0.3885], ["Ca", "3a", 0, 0, 0], ["Mg", "9d", 0.5, 0, 0.5], ["F", "18h", 0.1334, 0.8666, 0.1444], ["F", "18h", 0.1486, 0.8514, 0.7146]], "relaxed_in": "r²SCAN", "starting_structure": "a calculated one from the Alexandria database"}, "ground_state": {"method": "r²SCAN", "program": "dft", "energy_above_hull_meV_per_atom": 88, "magnetic_order": "none"}, "run_times": {"this_property": ["r²SCAN single point with band energies (18 atoms, 50 k-points, bands at 32 k-points): 15 s on 4 vCPUs (Intel Xeon).", "r²SCAN single point with band energies, 4 runs (18 atoms, 50 k-points): from 12 s (bands at 92 k-points) to 28 s (bands at 320 k-points) on 16 vCPUs (AMD EPYC), summing to 76 s.", "BoltzTraP2, band interpolation and Boltzmann transport (18 atoms, 9 bands, 266 irreducible k-points): 4 s on 4 vCPUs (AMD EPYC).", "Together these used 22 vCPU-minutes."]}}